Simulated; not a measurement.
{"formula": "Hf7Co3", "space_group": "P6_3mc", "property": "relaxed structure and formation energy", "method": {"name": "r²SCAN", "program": "dft", "known_error": "On alloys and other crystals with few anions or none in our tests, it missed measured formation enthalpies by 0.05 eV per atom and volumes by 1.5% on average. Its competing phases and elements may have used any of our builds. Put on one zero, their energies agreed within 0.13 meV per atom in nine of ten, but about one magnetic run in fifty ended in another state."}, "notes": ["A learned potential took the relaxation's first steps, and DFT finished it. No distortion of lower symmetry was looked for, except any that an order of spins or orbitals brings, so the crystal may be unstable against one.", "The values with spin–orbit coupling rest on a further run, with no atom moved. All the others leave it out.", "The hull is built from a list of measured and predicted phases of these elements, in the same method. Most of those were relaxed by a learned potential and then loosely by DFT, which in a few left the potential's cell as it was.", "In our tests the cohesive energies of 22 transition metals missed by 0.4 eV per atom on average, and a compound carries its elements' errors in proportion.", "The states at the Fermi level are averaged over about 0.1 eV.", "A label such as Hf1 counts that element's sites, in the structure's order.", "The formation energy is relative to hcp Hf and ferromagnetic fcc Co (lower in r²SCAN than its usual form).", "Our list of phases has no other structure of this formula, so none was compared.", "r²SCAN puts the magnetic metals Cr, Fe and Co too low in energy beside many of their compounds, so one that has been made can seem unstable, most of all where that element is among its competing phases. In our tests, the formation energies of CoSb, Co₂P, Zr₂Co, HfCo₂, FeGe, FeSi and Cr₃Si lay about 0.1 to 0.2 eV per atom above measured ones, but those of Pt's alloys with Cr or Fe (CrPt₃, FePt, FePt₃ and Fe₃Pt) lay about as far below."], "values": {"formation_energy_eV_per_atom": -0.178, "energy_above_hull_meV_per_atom": 69, "cohesive_energy_eV_per_atom": 6.05, "band_gap_eV": 0.0, "states_at_fermi_level_per_eV_per_atom": 0.92, "unenhanced_sommerfeld_coefficient_mJ_per_K2_per_mol_of_atoms": 2.17, "density_g_per_cm3": 12.78, "volume_Å3_per_atom": 18.53, "magnetic_order": "none", "formation_energy_with_spin_orbit_eV_per_atom": -0.188, "band_gap_with_spin_orbit_eV": 0.0, "states_at_fermi_level_with_spin_orbit_per_eV_per_atom": 0.94, "dimensions_of_bonding": 3, "is_polar": true, "nearest_neighbours_Å": {"Hf–Co": 2.51}, "neighbours": {"Hf1": "3 Co at 2.58 Å and 12 Hf at 3.10 to 3.42 Å", "Hf2": "4 Co (2 at 2.58, 1 at 2.62 and 1 at 3.24 Å) and 11 Hf at 3.19 to 3.44 Å", "Hf3": "4 Co (2 at 2.51 and 2 at 3.08 Å, the nearest two 97° apart) and 11 Hf at 3.01 to 3.42 Å", "Co": "9 Hf (6 at 2.51 to 2.62 and 3 at 3.08 to 3.24 Å)"}, "shortest_distances_of_other_pairs_Å": {"Co–Co": 3.77}, "lowest_mixture_of_other_formulas": [{"formula": "HfCo", "space_group": "Pm-3m", "share_of_atoms": 0.6, "formation_energy_eV_per_atom": -0.412, "structure_is_from": "the Materials Project"}, {"formula": "Hf", "share_of_atoms": 0.4}], "energy_above_that_mixture_meV_per_atom": 69}, "structure": {"cell": {"a": 8.759, "c": 5.576}, "sites": [["Hf", "2b", "1/3", "2/3", 0], ["Hf", "6c", 0.131, 0.869, 0.192], ["Hf", "6c", 0.4623, 0.5377, 0.498], ["Co", "6c", 0.19, 0.81, 0.7509]], "relaxed_in": "r²SCAN", "before_relaxation": {"source": "a calculated one from the Alexandria database", "space_group": "P6_3mc", "cell": {"a": 8.814, "c": 5.568}, "sites": [["Hf", "2b", "1/3", "2/3", 0], ["Hf", "6c", 0.1308, 0.8692, 0.19], ["Hf", "6c", 0.462, 0.538, 0.4951], ["Co", "6c", 0.1896, 0.8104, 0.7497]]}}, "notes_on_the_results": {"notes": ["The relaxed crystal is itself among the listed phases, one from Alexandria.", "No lower state came from starting with parallel or opposed spins."]}, "run_times": {"relaxation_and_ground_state": ["The learned potential PET-OMat, first guess at the structure, which DFT may not use (20 atoms): 11 s on 4 vCPUs (AMD EPYC).", "r²SCAN single point, 12 runs (20 atoms): from 42 s (128 k-points, light settings) to 3.1 min (112 k-points, spin-polarised, light settings) on 4 vCPUs (Intel Xeon), summing to 26 min.", "r²SCAN single point, 9 runs: from 32 s (20 atoms, 324 k-points) to 4.3 min (40 atoms, 56 k-points, spin-polarised, light settings) on 16 vCPUs, summing to 14 min.", "r²SCAN relaxation (20 atoms, 175 k-points, 6 steps): 47 s on 16 vCPUs (Intel Xeon).", "r²SCAN single point with band energies (20 atoms, 175 k-points, bands at 78 k-points): 72 s on 16 vCPUs (Intel Xeon).", "r²SCAN single point with density of states (20 atoms, 96 k-points, 768-point k-mesh for the density of states): 54 s on 16 vCPUs (Intel Xeon).", "r²SCAN+SOC single point with density of states (20 atoms, 96 k-points, 768-point k-mesh for the density of states): 3.4 min on 16 vCPUs (Intel Xeon).", "Together these used 7.2 vCPU-hours."]}}